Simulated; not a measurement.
{"formula": "BiRhTe", "space_group": "P2_13", "property": "band gap", "method": {"name": "HSE06, without phonons or spin–orbit coupling, but for the values that name the coupling", "program": "dft", "known_error": "In our tests on 13 compounds of Ru, Rh or Os without moments, to which it gave under 2.3 eV, HSE06's gap was always wider than the measured one, by 0.35 eV on average."}, "notes": ["HSE06's band edges were sought on its k-mesh, at points where the ground state's bands lie at or near their edges, and where its own levels pointed to a narrower gap. So a place that symmetry doesn't fix is usually taken from those bands, and is only rough.", "The change that spin–orbit coupling makes to the gap is from HSE06 made self-consistent with it.", "Coordinates of k are in the reciprocal axes of the conventional cell.", "The remaining notes are on the crystal's structure and ground state.", "The ground state's two gaps alone don't show whether spin–orbit coupling has inverted the bands."], "caution": "Some of these results are doubtful; see the notes after them.", "values": {"band_gap_eV": 0.38, "gap_type": "indirect", "valence_top_at": "near k = (0.36, 0.31, 0.03)", "conduction_bottom_at": "near k = (0.06, 0, 0)", "least_direct_gap_eV": 0.62, "least_direct_gap_at": "near k = (0.21, 0, 0.02)", "band_gap_with_spin_orbit_eV": 0.28, "least_direct_gap_with_spin_orbit_eV": 0.55}, "structure": {"cell": {"a": 6.567}, "sites": [["Bi", "4a", 0.1188, 0.1188, 0.1188], ["Rh", "4a", 0.7561, 0.7561, 0.7561], ["Te", "4a", 0.3767, 0.3767, 0.3767]], "relaxed_in": "r²SCAN", "starting_structure": "a calculated one from the Materials Project"}, "ground_state": {"method": "r²SCAN", "program": "dft", "energy_above_hull_meV_per_atom": 0, "band_gap_eV": 0.25, "band_gap_with_spin_orbit_eV": 0.16, "magnetic_order": "none"}, "notes_on_the_results": {"notes": ["In so narrow a gap the coupling may have inverted the bands, which this calculation doesn't check."]}, "run_times": {"this_property": ["HSE06 single point with band energies, 4 runs (12 atoms, 54 k-points): from 42 s (bands at 3 k-points) to 71 s (bands at 10 k-points) on 16 vCPUs, summing to 3.9 min.", "HSE06 single point (12 atoms, 54 k-points): 60 s on 16 vCPUs (Intel Xeon).", "HSE06+SOC single point with band energies, 4 runs (12 atoms, 54 k-points): from 3.5 min (bands at 9 k-points) to 7.0 min (bands at 10 k-points) on 32 vCPUs, summing to 19 min.", "Together these used 11 vCPU-hours."]}}